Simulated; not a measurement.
{"formula": "Ba3Yb4O9", "space_group": "R3", "property": "relaxed structure and formation energy", "method": {"name": "r²SCAN", "program": "our DFT code", "known_error": "On oxides and halides in our tests, it missed measured formation enthalpies by 0.07 eV per atom and volumes by 1% on average."}, "notes": ["The values with spin–orbit coupling rest on a further run, with no atom moved and the spins started along c. All the others leave it out. In our tests on six compounds, our DFT code and VASP differed by 0.01 eV per atom on average in the coupling's effect on the formation energy.", "The hull is built from a list of measured and predicted phases of these elements, in the same method. Most of those were relaxed by a learned potential and then loosely by DFT, which in a few left the potential's cell as it was.", "A label such as Ba1 counts that element's sites, in the structure's order.", "The formation energy is relative to bcc Ba, fcc Yb and O₂ molecules.", "r²SCAN binds trivalent Yb too weakly, by about 0.6 eV for each Yb atom beyond its usual error, and divalent YbCl₂ by 0.4, in our tests against measurement. It also puts Yb's filled 4f levels too high, which narrows the gap of a compound of divalent Yb or closes it.", "Beside the open 4f shell of trivalent Ce, Eu or Yb, the gap in r²SCAN usually opens at the 4f levels, and was 4 to 8 times too narrow in our tests on five oxides.", "With spin–orbit coupling a gap in r²SCAN is usually too narrow, so it needn't be nearer the real one than the gap without.", "r²SCAN can choose the wrong magnetic order, or give one to a crystal that really has none."], "caution": "Some of these results are doubtful; see the notes after them.", "values": {"formation_energy_eV_per_atom": -3.228, "energy_above_hull_meV_per_atom": 0, "cohesive_energy_eV_per_atom": 5.71, "band_gap_eV": 0.55, "gap_is_direct": false, "least_direct_gap_eV": 0.6, "density_g_per_cm3": 7.94, "volume_Å3_per_atom": 16.31, "magnetic_order": "ferromagnetic", "kind_of_order_is_decided_in_this_method": false, "net_moment_μB_per_formula_unit": 4.0, "formation_energy_with_spin_orbit_eV_per_atom": -3.26, "band_gap_with_spin_orbit_eV": 0.43, "dimensions_of_bonding": 3, "is_polar": true, "nearest_neighbours_Å": {"Yb–O": 2.18, "Ba–O": 2.68}, "neighbours": {"Ba1": "6 O (3 at 2.68 and 3 at 2.76 Å) [3 more O at 3.46 Å]", "Ba2": "9 O (3 at 2.71, 3 at 2.77 and 3 at 3.46 Å) and 1 Yb at 3.42 Å", "Ba3": "12 O (3 at 2.75 and 9 at 3.26 to 3.43 Å) [distorted BaO₁₂ cuboctahedron]", "Yb1 and Yb4": "6 O at 2.18 to 2.28 Å [YbO₆ octahedron, angles 80 to 108°]", "Yb2 and Yb3": "6 O at 2.18 to 2.36 Å", "O1": "3 Yb (1 at 2.19, 1 at 2.26 and 1 at 2.36 Å) and 2 Ba at 2.68 and 3.27 Å", "O2": "2 Yb at 2.18 Å (167° apart) and 4 Ba (3 at 2.75 to 2.77 and 1 at 3.26 Å)", "O3": "3 Yb (1 at 2.18, 1 at 2.28 and 1 at 2.33 Å) and 3 Ba (1 at 2.71, 1 at 3.43 and 1 at 3.46 Å)"}, "shortest_distances_of_other_pairs_Å": {"Yb–Yb": 3.1}, "lowest_mixture_of_other_formulas": [{"formula": "BaYb2O4", "space_group": "Pnma", "share_of_atoms": 0.875, "formation_energy_eV_per_atom": -3.294, "structure_is_from": "the Materials Project"}, {"formula": "BaO", "space_group": "Fm-3m", "share_of_atoms": 0.125, "formation_energy_eV_per_atom": -2.759, "structure_is_from": "the Materials Project"}], "energy_above_that_mixture_meV_per_atom": 0}, "measured": ["Measured: volume 16.37 Å³/atom (diffraction)."], "structure": {"cell": {"a": 6.013, "c": 25}, "sites": [["Ba", "3a", 0, 0, 0], ["Ba", "3a", 0, 0, 0.1624], ["Ba", "3a", 0, 0, 0.5839], ["Yb", "3a", 0, 0, 0.2991], ["Yb", "3a", 0, 0, 0.4232], ["Yb", "3a", 0, 0, 0.738], ["Yb", "3a", 0, 0, 0.8624], ["O", "9b", 0.0138, 0.5734, 0.0249], ["O", "9b", 0.1239, 0.3323, 0.9145], ["O", "9b", 0.2391, 0.8897, 0.4684]], "relaxed_in": "r²SCAN", "before_relaxation": {"source": "a calculated one from the Materials Project", "space_group": "R3", "cell": {"a": 6.238, "c": 24.87}, "sites": [["Ba", "3a", 0, 0, 0], ["Ba", "3a", 0, 0, 0.1666], ["Ba", "3a", 0, 0, 0.5761], ["Yb", "3a", 0, 0, 0.3039], ["Yb", "3a", 0, 0, 0.4252], ["Yb", "3a", 0, 0, 0.7429], ["Yb", "3a", 0, 0, 0.8647], ["O", "9b", 0.018, 0.5963, 0.0311], ["O", "9b", 0.0944, 0.3356, 0.917], ["O", "9b", 0.0957, 0.7489, 0.4731]]}}, "notes_on_the_results": {"notes": ["DFT reaches this structure both by itself and after a learned potential has taken the relaxation's first steps. No distortion of lower symmetry was looked for, except any that an order of spins or orbitals brings, so the crystal may be unstable against one.", "The crystal's relaxation moved far from the starting structure.", "Through its 6 O, Ba1 shares faces with 3 Ba and 1 Yb, edges with 3 Yb, and corners with 3 Ba (Ba–O–Ba 169°) and 6 Yb. Through its 9 O, Ba2 shares faces with 3 Ba and 4 Yb, edges with 6 Yb, and corners with 9 Ba. Through its 12 O, Ba3 shares faces with 6 Ba and 8 Yb, and corners with 6 Ba and 6 Yb. Through its 6 O, Yb1 shares faces with 4 Ba and 1 Yb, edges with 3 Ba, and corners with 6 Yb (Yb–O–Yb 157 to 167°). Through their 6 O, Yb2 and Yb3 each share faces with 1 Ba and 1 Yb, edges with 3 Ba and 3 Yb, and corners with 6 Ba and 3 Yb (Yb–O–Yb 157°). Through its 6 O, Yb4 shares faces with 7 Ba and 1 Yb, and corners with 6 Yb (Yb–O–Yb 157 to 167°).", "Another structure of this formula, one from the Materials Project in space group R32, lies 10 meV per atom above the crystal.", "The relaxed crystal is itself among the listed phases, one built by analogy.", "The magnetic order is undecided, since an order that lay near or below parallel spins in rougher runs has no final run on this structure.", "A distortion to a lower symmetry shifts atoms by up to 0.03 Å, which is averaged out in the structure that is given. Before that averaging, Yb2 has 6 O at 2.17 to 2.38 Å.", "The band gap is indirect, from Γ to the zone-boundary point k = (0, 0.5, 1). Both edges of the gap belong to the minority spin. The least direct gap within one spin lies at Γ. Here k is in the reciprocal axes of the conventional cell."]}, "run_times": {"relaxation_and_ground_state": ["Our DFT code, r²SCAN single point, 5 runs (16 atoms): from 59 s (108 k-points, light settings) to 19 min (81 k-points, spin-polarised, light settings) on 4 vCPUs (AMD EPYC), summing to 45 min.", "Our DFT code, r²SCAN single point, 65 runs (spin-polarised): from 61 s (16 atoms, 108 k-points, light settings) to 94 min (32 atoms, 54 k-points, light settings) on 16 vCPUs, summing to 17 h.", "Our DFT code, r²SCAN single point, 31 runs (32 atoms, spin-polarised): from 6.3 min (64 k-points, light settings) to 87 min (100 k-points) on 32 vCPUs, summing to 20 h.", "Our DFT code, r²SCAN relaxation, with its SCF unconverged, 19 runs (spin-polarised): from 1.9 min (16 atoms, 81 k-points) to 24 min (32 atoms, 100 k-points) on 16 vCPUs (AMD EPYC), summing to 3.9 h.", "Our DFT code, r²SCAN relaxation, 5 runs (16 atoms, spin-polarised): from 20 min (81 k-points, 11 steps) to 74 min (90 k-points, 19 steps) on 16 vCPUs (AMD EPYC), summing to 3.7 h.", "Our DFT code, r²SCAN relaxation, 16 runs (spin-polarised): from 19 min (16 atoms, 320 k-points, 7 steps) to 4.7 h (32 atoms, 100 k-points, 14 steps) on 32 vCPUs (AMD EPYC), summing to 36 h.", "Our DFT code, r²SCAN single point, with its SCF unconverged (16 atoms, 49 k-points, spin-polarised): 4.0 min on 4 vCPUs (AMD EPYC).", "Our DFT code, r²SCAN single point, with its SCF unconverged, 33 runs (spin-polarised): from 1.8 min (16 atoms, 108 k-points, light settings) to 45 min (32 atoms, 54 k-points, light settings) on 16 vCPUs (AMD EPYC), summing to 8.9 h.", "Our DFT code, r²SCAN single point with band energies, 3 runs (16 atoms, spin-polarised): from 6.1 min (48 k-points, bands at 15 k-points) to 17 min (144 k-points, bands at 44 k-points) on 16 vCPUs (AMD EPYC), summing to 37 min.", "Our DFT code, r²SCAN+SOC single point with band energies, 2 runs (16 atoms, 48 k-points): 2.5 h (bands at 15 k-points) and 2.8 h (with a search for the band edges over many further k-points) on 16 vCPUs (AMD EPYC).", "Together these used 2406 vCPU-hours."]}}